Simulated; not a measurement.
{"formula": "YAg", "space_group": "Pm-3m", "property": "relaxed structure and ground state", "method": {"name": "revPBE", "program": "dft", "in_general": "The crystal is relaxed with density functional theory in a plane-wave PAW code, using revPBE, a GGA functional, with spin. DFT starts from a learned potential's guess (PET-MAD or PET-OMat) where that lies near the starting structure, and from the starting structure too where the guess goes far. A few collinear magnetic orders are tried wherever a moment survives, and the relaxation keeps the starting symmetry unless such an order lowers it. All this is at 0 K, for perfectly ordered crystals, without zero-point energy, spin–orbit coupling, a Hubbard U or long-range dispersion forces."}, "structure": {"cell": {"a": 3.675}, "sites": [["Y", "1a", 0, 0, 0], ["Ag", "1b", 0.5, 0.5, 0.5]], "relaxed_in": "revPBE", "starting_structure": "a measured one from the Crystallography Open Database", "before_relaxation": {"space_group": "Pm-3m", "cell": {"a": 3.61}, "sites": [["Y", "1a", 0, 0, 0], ["Ag", "1b", 0.5, 0.5, 0.5]]}}, "values": {"volume_Å3_per_atom": 24.83, "density_g_per_cm3": 6.58, "formation_energy_eV_per_atom": -0.34, "band_gap_eV": 0.0, "magnetic_order": "none"}, "measured": ["Measured at an unlisted temperature: a = 3.610 Å (IMD special report series 10, 303, 1964; COD 1509564). The relaxed volume is 5.5% larger."], "notes_on_the_results": {"notes": ["Relaxed YAg: space group Pm-3m, 2 atoms in the primitive cell, 24.83 Å³ per atom, 6.58 g/cm³", "Neighbours: Y has 8 Ag at 3.18 Å and 6 Y at 3.68 Å. Ag has 8 Y at 3.18 Å and 6 Ag at 3.68 Å.", "Formation energy: −0.340 eV per atom, from hcp Y (space group P6_3/mmc) and fcc Ag (space group Fm-3m).", "Magnetism: no moments. No lower state came from starting with parallel or opposed spins.", "Band gap (revPBE): none, so it is a metal. The density of states at the Fermi level, averaged over about 0.1 eV, is 0.62 per eV per atom."]}, "run_times": {"this_calculation": ["revPBE single point, 8 runs: from 1 s (2 atoms, 256 k-points, spin-polarised) to 4 s (4 atoms, 512 k-points, spin-polarised, light settings) on 4 vCPUs, summing to 17 s.", "revPBE relaxation, 2 runs (2 atoms): 4 s (2,048 k-points, 5 steps) and 5 s (4,394 k-points, 4 steps) on 4 vCPUs (AMD EPYC).", "revPBE single point with band energies (2 atoms, 864 k-points, bands at 176 k-points): 2 s on 4 vCPUs (AMD EPYC).", "Together these used 1.9 vCPU-minutes."]}}